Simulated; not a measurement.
{"formula": "Ga2AlN3", "space_group": "Imm2", "property": "point defect", "of": {"defect": "Si on Ga's site"}, "method": {"name": "HSE06 supercell at one k-point, with the atoms held where r²SCAN left them after a search in PBEsol, and corrected for its size", "program": "VASP 6.6.1, with our DFT code for the band gap and the permittivities, and pydefect 0.10.1 for the correction", "known_error": "Twenty donors' levels were 0.13 eV from measured ones on average, but the eight deeper than 0.1 eV were 0.3 off and the worst 1.2."}, "notes": ["Charges from +1 to −1 were calculated, in a supercell of 72 atoms whose images lie 9.5 Å apart. There, at one mean-value k-point, away from Γ, VASP relaxed eleven defect structures with PBEsol, and then, with r²SCAN, the best at each charge that the defect held. A relaxation stops, often at its first step in the second functional, once it is predicted to gain under 4 meV more in the first or 8 meV in the second, and that gain is counted. One that runs out of steps may have up to 50 meV left. The size correction (after Kumagai and Oba) uses a static permittivity of 9.2.", "Only the nearest neighbours are listed, so longer bonds may be left out.", "The remaining notes are on the crystal's structure and ground state.", "The gap in r²SCAN is typically 20 to 30% too narrow, by our tests."], "caution": "Some of these results are doubtful; see the notes after them.", "values": {"host_band_gap_eV": 3.77, "stable_charges": [1, 0], "transition_levels": [{"charges": "+1/0", "above_valence_band_eV": 3.73, "below_conduction_band_eV": 0.04, "kind": "shallow donor"}]}, "structure": {"cell": {"a": 3.151, "b": 9.453, "c": 4.451}, "sites": [["Ga", "4d", 0, 0.3341, 0], ["Al", "2a", 0, 0, 0.0011], ["N", "2b", 0, 0.5, 0.7377], ["N", "4d", 0, 0.1627, 0.7565]], "relaxed_in": "r²SCAN", "starting_structure": "a calculated one from the Alexandria database"}, "ground_state": {"method": "r²SCAN", "program": "our DFT code", "energy_above_hull_meV_per_atom": 13, "magnetic_order": "none"}, "notes_on_the_results": {"notes": ["VASP then ran HSE06 on two of the defect's structures and on the perfect cell, with the atoms held. Those are the states that were stable in r²SCAN or might become so, and the hybrid hasn't tested any other charge. The valence-band top is the perfect cell's highest level, moved by r²SCAN's step from its k-point to the true top, and the gap of 3.8 eV is HSE06's by our DFT code.", "As the Fermi level rises through the gap, the defect's charge goes from +1 to 0. (+1/0) is shallow: no deeper state of its electron was found, and a hydrogen-like model with a calculated band mass of 0.23 free-electron masses binds it by roughly 0.038 eV. No negative state was found to be stable in the gap.", "Counting from the valence-band top, the study from r²SCAN's energies, in the same gap, has (+1/0) shallow, about 0.038 eV from the conduction-band bottom by a hydrogen-like model.", "At a charge of +1, it has 4 N at 1.78 Å, where Ga had 4 N at 1.95 Å.", "In HSE06 some of the charge is in a band at a charge of 0, so that state is left out.", "These further numbers aren't settled. A state at a charge of 0 isn't counted, since some of the charge is in a band. If it is counted, then by HSE06's own states, at +1 and 0, (+1/0) lies 0.87 eV inside the conduction band. The energy of so spread an electron depends on the cell. At its one k-point, the perfect crystal's lowest empty level lies 1.26 eV above the conduction-band bottom, and the electron gains up to 0.16 eV by exchange with itself.", "A shallow level's depth isn't the hybrid's own, since the model takes its mass and permittivity from the study in r²SCAN. HSE06 often makes so wide a gap too narrow, by a few tenths of an eV or, in the widest, by over 2 eV, so levels may lie further from one edge or both than is given, and one just inside the true gap may be missed."]}, "run_times": {"this_property": ["Our DFT code, r²SCAN single point (6 atoms, 135 k-points): 6 s on 4 vCPUs (Intel Xeon Platinum 8488C).", "Our DFT code, HSE06 single point (6 atoms, 135 k-points): 12 s on 16 vCPUs (AMD EPYC).", "Our DFT code, r²SCAN single point with band energies (6 atoms, 243 k-points, bands at 4 k-points): 9 s on 4 vCPUs (Intel Xeon Platinum 8175M).", "Our DFT code, r²SCAN DFPT Γ-point phonons, permittivity and Born charges with their ground state (6 atoms, 240 k-points, further k-points of its own for the field's response): 40 s on 4 vCPUs (Intel Xeon 6975P-C).", "pydefect, finite-size charge corrections, 11 runs: 2 to 3 s each on 4 vCPUs, summing to 25 s.", "Its runs, timed or not, include those on the perfect crystal, and the semilocal search for the defect's structures."]}}